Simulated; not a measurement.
{"formula": "SrZn2WN4", "space_group": "I-42m", "property": "Seebeck coefficient against doping and temperature", "of": {"carriers": "electrons"}, "method": {"name": "Boltzmann equation at a constant relaxation time, on HSE06's bands with spin–orbit coupling, as our own script fitted them to its levels and r²SCAN's", "program": "The DFT code and BoltzTraP2 26.3.1", "known_error": "In our only tests with gaps over 1 eV in r²SCAN, on three oxides and TiCoSb, whose gaps reach 2.2 eV, it fell short of all 14 measured coefficients, typically by a third."}, "notes": ["BoltzTraP2 interpolated the bands from 239 k-points that symmetry leaves distinct, and misses further points near the edges by about 1 meV.", "Each mass is that of one parabolic band with as many electrons and the same conductivity or Seebeck coefficient.", "The values without an axis are for grains of all orientations side by side.", "While one sign of carrier conducts, the coefficient depends on how the relaxation time changes with energy, and not on its length. The second set of values has scattering in proportion to the density of states, which in doped crystals missed measurements by more, nearly always falling short, and sometimes had the wrong sign.", "Doping only moves the Fermi level in the static crystal's bands, which is crude at 10²¹ per cm³. Phonon drag and polarons are left out, and whether the crystal can be so doped or so heated isn't calculated.", "The remaining notes are on the crystal's structure and ground state.", "The gap in r²SCAN is typically 20 to 30% too narrow, by our tests."], "structure": {"cell": {"a": 5.345, "c": 7.589}, "sites": [["Sr", "2a", 0, 0, 0], ["Zn", "4d", 0, 0.5, 0.25], ["W", "2b", 0, 0, 0.5], ["N", "8i", 0.1998, 0.1998, 0.3548]], "relaxed_in": "r²SCAN", "starting_structure": "a calculated one from the Alexandria database"}, "values": {"net_doping_per_cm3": [1e+18, 1e+19, 1e+20, 1e+21], "seebeck_coefficient_microvolt_per_K": {"300 K": [-474, -281, -125, -43], "600 K": [-594, -398, -216, -82], "900 K": [-663, -466, -275, -114]}, "seebeck_coefficient_with_scattering_by_density_of_states_microvolt_per_K": {"300 K": [-412, -219, -59, -25], "600 K": [-510, -313, -137, -48], "900 K": [-577, -380, -195, -69]}, "seebeck_coefficient_by_axis_microvolt_per_K": {"a": {"300 K": [-483, -290, -139, -45], "600 K": [-612, -416, -233, -86], "900 K": [-679, -482, -289, -120]}, "c": {"300 K": [-469, -274, -114, -40], "600 K": [-578, -382, -200, -77], "900 K": [-646, -449, -259, -108]}}, "conductivity_over_relaxation_time_1e18_per_ohm_m_s": {"300 K": [0.038, 0.37, 3.5, 31], "600 K": [0.035, 0.35, 3.4, 30], "900 K": [0.033, 0.33, 3.2, 30]}, "conductivity_over_relaxation_time_by_axis_1e18_per_ohm_m_s": {"a": {"300 K": [0.024, 0.23, 2.4, 26], "600 K": [0.024, 0.24, 2.5, 26], "900 K": [0.025, 0.25, 2.5, 25]}, "c": {"300 K": [0.066, 0.65, 5.9, 40], "600 K": [0.056, 0.55, 5.1, 39], "900 K": [0.048, 0.48, 4.6, 38]}}, "fermi_level_above_the_conduction_band_bottom_eV": {"300 K": [-0.08, -0.01, 0.08, 0.29], "600 K": [-0.22, -0.1, 0.04, 0.28], "900 K": [-0.38, -0.2, -0.01, 0.27]}, "conductivity_mass_in_electron_masses": {"300 K": [0.75, 0.75, 0.8, 0.92], "600 K": [0.81, 0.82, 0.84, 0.93], "900 K": [0.86, 0.86, 0.88, 0.95]}, "seebeck_mass_in_electron_masses": {"300 K": [0.86, 0.87, 1.0, 1.4], "600 K": [1.1, 1.1, 1.2, 1.4], "900 K": [1.2, 1.2, 1.3, 1.4]}, "highest_power_factor_over_relaxation_time_1e10_W_per_m_K2_s": {"300 K": 6.9, "600 K": 22, "900 K": 39}, "doping_at_that_power_factor_per_cm3": {"300 K": 4e+20, "600 K": 5e+20, "900 K": 8e+20}, "seebeck_coefficient_at_that_power_factor_microvolt_per_K": {"300 K": -76, "600 K": -113, "900 K": -131}, "with_a_coefficient_of_at_least_100_microvolt_per_K": {"highest_power_factor_over_relaxation_time_1e10_W_per_m_K2_s": {"300 K": 6.3}, "doping_at_that_power_factor_per_cm3": {"300 K": 2e+20}, "seebeck_coefficient_at_that_power_factor_microvolt_per_K": {"300 K": -100}}, "gap_of_these_bands_eV": 2.92}, "ground_state": {"method": "r²SCAN", "program": "dft", "energy_above_hull_meV_per_atom": 65, "magnetic_order": "none"}, "notes_on_the_results": {"notes": ["The bands are r²SCAN's, corrected by a fit to HSE06's own levels at 44 k-points. Near the edges the fit misses a point that is left out of it by about 4 meV, on average.", "The bands have a gap of 2.92 eV, against a gap of 2.10 eV in r²SCAN with spin–orbit coupling.", "Within 0.3 eV of their bottom, the conduction bands have minima at the zone-boundary point k = (0, 0, 1) (one valley) and at Γ (one valley, 0.11 eV higher). Here k is in the reciprocal axes of the conventional cell. Valleys with a barrier of under 15 meV between them count as one.", "The highest power factor is sought among the dopings of 10¹⁷ to 10²¹ per cm³ that give the coefficient the carriers' own sign, and leave the Fermi level within 0.5 eV of the gap. At 300 K its coefficient is under 100 μV/K in size, so the carriers' own conduction of heat would leave a poor thermoelectric."]}, "run_times": {"this_property": ["r²SCAN+SOC single point with band energies, 3 runs (8 atoms, 75 k-points): from 12 s (bands at 40 k-points) to 16 s (bands at 190 k-points) on 16 vCPUs (AMD EPYC), summing to 40 s.", "r²SCAN+SOC single point with band energies, 2 runs (8 atoms, 75 k-points): 10 s (bands at 3 k-points) and 16 s (bands at 12 k-points) on 4 vCPUs (Intel Xeon).", "Gaussian-process model of a hybrid's correction to the bands, 3 runs: 1 to 2 s each on 4 vCPUs (AMD EPYC), summing to 5 s.", "HSE06+SOC single point with band energies, 2 runs (8 atoms, 75 k-points, light settings): 44 s (bands at 14 k-points) and 65 s (bands at 18 k-points) on 16 vCPUs (AMD EPYC).", "BoltzTraP2, band interpolation and Boltzmann transport (8 atoms, 12 bands, 239 irreducible k-points): 9 s on 4 vCPUs (AMD EPYC).", "BoltzTraP2, band interpolation and search for valleys (8 atoms, 12 bands, 239 irreducible k-points): 3 s on 4 vCPUs (AMD EPYC).", "Together these used 43 vCPU-minutes."]}}